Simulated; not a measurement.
{"material": "Pnma PtGe(001) on P-6m2 NbN(10-11)", "family": "joints between two conductors", "design": {"substrate": "NbN P-6m2", "film": "PtGe", "fit": 1}, "method": "One abrupt interface between two stoichiometric slabs in vacuum, at 0 K, with the film strained to the substrate. Each crystal was relaxed beforehand in r²SCAN+rVV10 in VASP. The learned potential PET-MAD ranked its faces and endings, and with D3 chose the arrangement, and but for a ferromagnet set the film's thinning and inner displacements and each slab's far face, which DFT holds as they are. r²SCAN+rVV10 in our DFT code (PAW, 480 eV, dipole correction) relaxed up to 6 Å on each side of the interface, and the same atoms of each slab alone, for up to three pairs of endings. The values are those of the pair with the highest work of separation less what its two cuts cost in the potential.", "check_against_measurements": {"summary": "The works were compared with published values for 30 pairs. The 6 pairs of solid elements, whose values rest on estimated surface energies, were 0.27 J/m² off (root mean square), but the 24 of a metal on a carbide, nitride or boride, mostly measured as liquid drops and then raised by 28% (the median by which the solid metals' calculated surface energies exceed their liquids' measured surface tensions), were 1.3 J/m² too high on average, and their differences hardly beat predicting none (1.15 against 1.26 J/m²). The work functions of 41 faces, nearly all of elements, were 0.31 eV off, and 0.11 eV too low on average. Works between other compounds, and the distance, are unchecked. About a fifth of the library was added after this comparison: most of its magnets, ordered alloys and semimetals, every crystal of over 24 atoms, and those with Pr, Nd or a noble gas.", "properties": {"work of separation": {"bar": "missed, with an error in a change of 1.18 J/m², against a bar of 0.45 and 1.44 for predicting no change", "least_change_taken_as_resolved": "1.45 J/m²"}, "contact potential": {"bar": "missed, with an error in a change of 0.41 eV, against a bar of 0.30 and 0.82 for predicting no change", "least_change_taken_as_resolved": "0.45 eV"}}}, "warnings": ["Nothing tests whether the two crystals would react, or whether this interface could be grown. Other faces, endings or oxygen contents can give very different values."], "substrate": {"formula": "NbN", "space_group": "P-6m2", "lattice_lengths_A": [2.948, 2.948, 2.873], "face": "(10-11)", "cells_in_the_ending": 1, "outer_planes_before_relaxing": "Nb, N at 0.3 Å, Nb at 1.9 Å, N at 2.2 Å", "bare_work_function_eV": 3.64}, "film": {"formula": "PtGe", "space_group": "Pnma", "lattice_lengths_A": [5.757, 3.713, 6.092], "face": "(001)", "cells_in_the_ending": 1, "outer_planes_before_relaxing": "Ge, Pt at 0.6 Å, Pt at 1.3 Å, Ge at 2.0 Å", "bare_work_function_eV": 4.73}, "fit": "2 cells of PtGe(001) on 4 of NbN(10-11), with [100] along [1-210], in 45.3 Å² and 88 atoms; the film is strained by +3.5% and +2.4% in the plane and −3.2% along its normal", "values": {"work_of_separation_J_per_m2": 3.23, "shortest_distance_across_A": 2.12, "contact_potential_eV": 1.09}, "standard_errors": {}, "definitions": {"work_of_separation_J_per_m2": "The energy to part the interface into two relaxed slabs, with the film still strained.", "shortest_distance_across_A": "The shortest distance between an atom of the substrate and one of the film.", "contact_potential_eV": "The film's work function less the substrate's, on the bare faces that join."}, "search": ["the learned potential PET-MAD, with D3's dispersion, relaxed 32 placings, and has a work of separation of 3.12 J/m² for this one", "NbN ends, before relaxing and in one cell of its face, in Nb, N at 0.3 Å, Nb at 1.9 Å, N at 2.2 Å", "PtGe ends, before relaxing and in one cell of its face, in Ge, Pt at 0.6 Å, Pt at 1.3 Å, Ge at 2.0 Å"], "other_endings": [], "bonding": "shortest distance across 2.12 Å (Ge–N, the film's atom first); contacts within 1.17 times their covalent radii and 0.7 Å of both atoms' shortest: Ge–N 2.2 per nm² at 2.12 Å, Pt–Nb 15.4 per nm² at 2.60–3.24 Å, Ge–Nb 8.8 per nm² at 2.74–3.03 Å", "structure": {"cell_A": [[-5.896, 0.0, 0.0], [0.0, -7.687, 0.0], [0.0, 0.0, 38.4]], "symbols": "N Nb N Nb N Nb N Nb N Nb N Nb N Nb N Nb N Nb N Nb N Nb N Nb N Nb N Nb N Nb N Nb N Nb N Nb N Nb N Nb N Nb N Nb N Nb N Nb N Nb N Nb N Nb N Nb Ge Pt Pt Ge Ge Pt Pt Ge Ge Pt Pt Ge Ge Pt Pt Ge Ge Pt Pt Ge Ge Pt Pt Ge Ge Pt Pt Ge Ge Pt Pt Ge", "substrate_atoms": 56, "positions_from_the_learned_potential_A": [[-1.47, -0.96, 7.19], [-2.94, -2.44, 7.44], [-1.47, -3.0, 9.02], [-1.47, -0.81, 9.31], [-2.95, -1.31, 10.93], [-1.47, -2.94, 11.24], [-2.95, -3.45, 12.83], [-2.95, -1.24, 13.15], [-1.47, -1.74, 14.74], [-2.95, -3.38, 15.06], [-2.95, -0.05, 16.67], [-1.46, -1.68, 17.02], [-2.94, -2.19, 18.6], [-4.46, -3.92, 18.98], [-5.9, -4.8, 7.19], [-1.47, -6.28, 7.44], [-5.9, -6.84, 9.02], [-5.89, -4.65, 9.31], [-1.47, -5.15, 10.93], [-5.9, -6.78, 11.24], [-1.47, -7.29, 12.83], [-1.47, -5.09, 13.15], [-0.0, -5.59, 14.72], [-1.48, -7.24, 15.05], [-1.48, -3.87, 16.62], [-0.0, -5.53, 16.95], [-1.47, -6.01, 18.39], [-2.94, -7.58, 18.89], [-4.42, -0.96, 7.19], [-5.89, -2.44, 7.44], [-4.42, -3.0, 9.02], [-4.42, -0.81, 9.31], [-5.9, -1.31, 10.93], [-4.42, -2.94, 11.24], [-0.0, -3.45, 12.83], [-5.9, -1.24, 13.15], [-4.42, -1.75, 14.75], [-5.89, -3.38, 15.06], [-5.89, -0.05, 16.66], [-4.43, -1.69, 17.04], [-5.89, -2.16, 18.53], [-1.5, -3.9, 18.82], [-2.95, -4.8, 7.19], [-4.42, -6.28, 7.44], [-2.95, -6.84, 9.02], [-2.95, -4.65, 9.31], [-4.42, -5.15, 10.93], [-2.95, -6.78, 11.24], [-4.42, -7.29, 12.83], [-4.42, -5.09, 13.15], [-2.95, -5.59, 14.73], [-4.42, -7.24, 15.06], [-4.42, -3.87, 16.68], [-2.97, -5.53, 16.95], [-4.46, -6.01, 18.43], [-5.86, -7.65, 18.92], [-5.17, -7.61, 31.21], [-0.94, -5.69, 30.57], [-3.96, -5.69, 30.07], [-2.2, -7.61, 29.58], [-5.78, -5.71, 28.33], [-3.96, -7.61, 27.78], [-1.02, -7.64, 27.13], [-2.89, -5.69, 26.53], [-5.08, -7.58, 25.43], [-1.02, -5.75, 24.86], [-3.98, -5.65, 24.2], [-2.27, -7.62, 23.63], [-5.73, -5.88, 22.41], [-4.36, -0.09, 21.34], [-1.35, -7.67, 21.3], [-2.71, -5.49, 20.77], [-5.17, -3.77, 31.21], [-0.94, -1.84, 30.57], [-3.96, -1.85, 30.07], [-2.2, -3.77, 29.58], [-5.78, -1.86, 28.33], [-3.96, -3.76, 27.78], [-1.02, -3.79, 27.13], [-2.89, -1.84, 26.53], [-5.1, -3.73, 25.42], [-1.05, -1.87, 24.86], [-4.01, -1.76, 24.17], [-2.06, -3.81, 23.6], [-5.83, -1.83, 22.45], [-3.98, -3.73, 22.01], [-0.78, -3.89, 21.34], [-2.67, -2.03, 20.7]], "relaxed_positions_A": [[-1.47, -0.96, 7.19], [-2.94, -2.44, 7.44], [-1.47, -3.0, 9.02], [-1.47, -0.81, 9.31], [-2.95, -1.31, 10.93], [-1.47, -2.94, 11.24], [-2.95, -3.45, 12.83], [-2.95, -1.24, 13.15], [-1.47, -1.75, 14.75], [-2.95, -3.38, 15.06], [-2.95, -0.05, 16.66], [-1.46, -1.68, 17.01], [-2.94, -2.2, 18.6], [-4.49, -3.92, 18.97], [-5.9, -4.8, 7.19], [-1.47, -6.28, 7.44], [-5.9, -6.84, 9.02], [-5.89, -4.65, 9.31], [-1.47, -5.15, 10.93], [-5.9, -6.78, 11.24], [-1.47, -7.29, 12.83], [-1.47, -5.09, 13.15], [0.0, -5.59, 14.73], [-1.48, -7.24, 15.05], [-1.47, -3.87, 16.62], [-0.0, -5.54, 16.93], [-1.47, -6.02, 18.37], [-2.92, -7.56, 18.91], [-4.42, -0.96, 7.19], [-5.89, -2.44, 7.44], [-4.42, -3.0, 9.02], [-4.42, -0.81, 9.31], [-5.9, -1.31, 10.93], [-4.42, -2.94, 11.24], [0.0, -3.45, 12.83], [-5.9, -1.24, 13.15], [-4.42, -1.75, 14.75], [-5.89, -3.38, 15.05], [-5.89, -0.06, 16.66], [-4.42, -1.69, 17.02], [-5.88, -2.14, 18.5], [-1.51, -3.92, 18.81], [-2.95, -4.8, 7.19], [-4.42, -6.28, 7.44], [-2.95, -6.84, 9.02], [-2.95, -4.65, 9.31], [-4.42, -5.15, 10.93], [-2.95, -6.78, 11.24], [-4.42, -7.29, 12.83], [-4.42, -5.09, 13.15], [-2.95, -5.59, 14.73], [-4.42, -7.25, 15.05], [-4.43, -3.87, 16.66], [-2.97, -5.53, 16.93], [-4.46, -6.0, 18.42], [-5.86, -7.65, 18.91], [-5.16, -7.63, 31.22], [-0.93, -5.71, 30.58], [-3.95, -5.71, 30.08], [-2.19, -7.63, 29.59], [-5.77, -5.73, 28.34], [-3.95, -7.63, 27.79], [-1.01, -7.66, 27.14], [-2.87, -5.71, 26.54], [-5.09, -7.62, 25.42], [-1.04, -5.75, 24.87], [-3.97, -5.71, 24.14], [-2.25, -7.65, 23.63], [-5.76, -5.87, 22.43], [-4.27, -0.06, 21.41], [-1.27, -7.71, 21.3], [-2.75, -5.58, 20.81], [-5.16, -3.79, 31.22], [-0.93, -1.86, 30.58], [-3.95, -1.87, 30.08], [-2.19, -3.79, 29.59], [-5.77, -1.88, 28.34], [-3.95, -3.78, 27.79], [-1.01, -3.81, 27.14], [-2.87, -1.86, 26.54], [-5.1, -3.79, 25.42], [-1.03, -1.87, 24.89], [-3.98, -1.82, 24.16], [-2.09, -3.79, 23.62], [-5.8, -1.88, 22.44], [-3.97, -3.75, 21.96], [-0.83, -3.92, 21.32], [-2.7, -2.02, 20.69]], "largest_force_eV_per_A": 0.07}, "run_times": ["structure search with the learned potential PET-MAD and D3 (88 atoms): 135 s on 16 vCPUs (AMD EPYC).", "r²SCAN+rVV10 relaxation of a slab in our DFT code, 3 runs (32 to 88 atoms): 41 to 168 s each on 16 vCPUs (AMD EPYC).", "r²SCAN+rVV10 single point of a slab in our DFT code, 3 runs (32 to 88 atoms): 17 to 151 s each on 16 vCPUs (AMD EPYC)."]}